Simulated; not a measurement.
{"formula": "Zr5AlPb3", "space_group": "P6_3/mcm", "property": "orbital make-up of the electronic states", "method": {"name": "r²SCAN, with Löwdin's projections of the states", "program": "our DFT code", "known_error": "In our tests on 61 crystals, our DFT code and VASP agreed within 0.05 eV on a centre and 1 point on a share nine times in ten, but another choice of orbitals often changes a share by 10 to 60% of itself, and typically moves a centre by 0.1 eV, or by 0.3 for an early metal's d and 0.7 for a metal's p."}, "notes": ["Our DFT code projects the states on free atoms' orbitals, made orthogonal by Löwdin's method, and our own script averages over energy, so counts and shares are approximate.", "A shell's centre is the mean energy of the middle 80% of its filled states, over all its element's atoms, and its marks are the means around their 10% and 90% points. Its count includes its share of the bonds, so a formally empty shell has one too.", "Energies are from the Fermi level, and states are counted down to −17 eV. A shell may have gaps between its marks, so its centre is a mean and needn't be a level. Weight in a distant band can pull a mark far out, and the centre too.", "Densities of states are of both spins, and are converged to about 5%, except beside narrow peaks and in dips. Those at the Fermi level are averaged over about 0.1 eV, so beside a steep edge they take in its tail.", "The rest of the states lies in shells that aren't named, such as most elements' outer s, or in no orbital, as between the atoms. Most metals' empty p shells aren't projected on, so their neighbours' counts and shares take in part of that weight.", "These states are calculated without spin–orbit coupling, which would split Pb 6p."], "structure": {"cell": {"a": 8.824, "c": 5.945}, "sites": [["Zr", "4d", "1/3", "2/3", 0], ["Zr", "6g", 0.2664, 0, 0.25], ["Al", "2b", 0, 0, 0], ["Pb", "6g", 0.6137, 0, 0.25]], "relaxed_in": "r²SCAN", "starting_structure": "a calculated one from the Materials Project"}, "values": {"filled_shells": {"Zr 4d": {"electrons_per_atom": 3.1, "centre_eV": -1.59, "lower_mark_eV": -4.9, "upper_mark_eV": -0.3}, "Al 3p": {"electrons_per_atom": 2.2, "centre_eV": -2.5, "lower_mark_eV": -6.3, "upper_mark_eV": -0.6}, "Pb 6s": {"electrons_per_atom": 1.4, "centre_eV": -9.15, "lower_mark_eV": -10.0, "upper_mark_eV": -6.7}, "Pb 6p": {"electrons_per_atom": 2.9, "centre_eV": -2.57, "lower_mark_eV": -4.5, "upper_mark_eV": -1.1}}, "states_at_the_fermi_level_per_eV_per_atom": 0.63, "mean_states_per_eV_per_atom_in_ranges_from_the_fermi_level": {"−1.5 to 0 eV": 0.8, "−0.3 to 0 eV": 0.74, "0 to 0.3 eV": 0.54, "0 to 1.5 eV": 0.49}, "shares_at_the_fermi_level_percent": {"Zr 4d": 81, "Pb 6p": 7, "Al 3p": 6, "the rest": 5}, "states_at_the_fermi_level_per_eV_per_atom_of_its_element": {"Zr 4d": 0.93, "Al 3p": 0.33, "Pb 6s": 0.009, "Pb 6p": 0.14}}, "ground_state": {"method": "r²SCAN", "program": "our DFT code", "energy_above_hull_meV_per_atom": 0, "magnetic_order": "none"}, "notes_on_the_results": {"notes": ["Within 1.5 eV of the Fermi level the density of states, per eV and atom and averaged over about 0.1 eV, is highest (1.17) at −0.60 eV. It stays above half of that from −2.83 to +0.08 eV, which reaches beyond those 1.5 eV. Within 1.5 eV of the Fermi level it is lowest (0.35) at +0.55 eV."]}, "run_times": {"this_property": ["Our DFT code, r²SCAN single point with density of states (18 atoms, 150 k-points, 891-point k-mesh for the density of states): 30 s on 16 vCPUs (AMD EPYC)."]}}